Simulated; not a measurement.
{"film": "amorphous InGaZnO₄ (cooled at 270 K/ps)", "defect": "one added F", "series": "Added F atoms in amorphous InGaZnO₄ (cooled at 270 K/ps), from site to site", "method": "Plane-wave PAW DFT in our DFT code, at the one k-point (¼, ¼, ¼) and at the film's own fixed lattice. r²SCAN found the structures, with the middle of a smooth cutoff at 330 eV in the searches and then at 540 eV. HSE06, DD-PBE0 and HISS are single points at those structures, at 510 eV. DD-PBE0 has 1/ε∞ = 0.279 of exact exchange, by the film's calculated ε∞, and HISS is a double range-separated hybrid. An even number of electrons was relaxed without spin, and then tested for a lower magnetic state in r²SCAN, but not in the hybrids. \"HSE06, relaxed\" is no single point, but has each structure converged again in HSE06. At each charge DFT relaxed starting structures about the site. Where a first round of those gave a form of the wanted sort, with an even number of electrons, a learned potential proposed more. The lowest form of that sort was taken, which needn't be the lowest in the cell. Where hops were searched, it then settled, step by step, into any lower minimum that it reaches with its charge kept, either over less than 0.2 eV or, if that minimum is no hop away, by a way no higher than its lowest hop. The film wasn't annealed about it. Only the ion F⁻ was searched, between the film's atoms or in the place of an O that it pushes out. The first starts lay within about 3.5 Å of the chosen O, and were followed wherever they relaxed to. A formation energy has the Fermi level at the same method's conduction edge, counts F from ½F₂ at rest, and has Kumagai and Oba's correction for a charge's images. The edges are from a 2×2×2 mesh through Γ. Electrons that spread over more than a quarter of the atoms are the band's, and give no value. Atoms' charges and spins, lengths and harmonic wavenumbers are r²SCAN's, the last with all but the defect's own atoms held. A free energy adds the ideal gases, those atoms' modes and an O₂'s spin states, less the chosen O's three modes for each O of the film that those atoms include or replace, and no other change in the film's vibrations or edges. To see whether the glass itself had relaxed, each of r²SCAN's forms was undone and relaxed, which can miss a gain. A form one hop away wasn't, and may include one. It's the end of a hop that was recorded, and others may end lower. In, Ga and Zn count as bonded to O, F or N within 2.65, 2.35 and 2.5 Å, and to Cl within 0.35 more. Two anions are bonded within 2.1 Å, or 2.3 with Cl. A metal's count of O leaves out an added O₂. Its bond to O is broken or made if it passes that length by 0.15 Å on both sides. Coordinates are in Å from the middle of the defect's anions, or from the O that has most of a lone hole, as are a form's distances to the chosen site and to other forms. The film's change leaves out any atom that is added or taken out, with its bonds.", "film's_making": "The film is modelled by 8 cubic, periodic and stoichiometric cells of 168 atoms, with no surface and no hydrogen of their own. A learned potential cooled each from a melt, at 270 K/ps from 1,900 to 700 K, at no pressure. r²SCAN relaxed the cells to zero pressure, though a cube keeps a shear stress of about 1 GPa, and aged them: it put a vacancy (neutral, and +2) or a proton at each O, or a hydride beside each metal atom, relaxed, undid that and relaxed again, and kept any form that was over 0.04 eV lower with no O–O or metal–metal bond. A wider search can still find lower ones. A sputtered or ALD film isn't made so, and its structure may differ.", "known_errors": "At 30 sites of ten such defects in three compositions, r²SCAN's search was repeated with up to twice the starts and other random shakes. Of their 55 forms, 51 kept their energy within 0.05 eV. The other four differed by 0.3 to 0.5 eV (20 to 35% of r²SCAN's mean gap), two each way, so a search can miss a lower form. In cells four times as large, relaxed again in r²SCAN at the lower cutoff and with no new search, 55 formation energies moved by 0.13 eV, and 39 levels by 0.12 (root mean squares; both about 9% of that gap). Those of charged added O, of two holes and of two trapped electrons moved by up to 0.5. At the same structures, 16 r²SCAN levels differed in VASP by 0.04 eV, and 47 formation energies by 0.08 (root mean squares; 3 and 6% of that gap).", "lab_check": "No energy or level of this defect in an amorphous film was compared with a measurement, so those and their trends with composition are unchecked. In crystals, the enthalpies of making ZnF₂ and GaF₃ from their metals' oxides and F₂, with O₂ given off, were compared with measured ones, at 298 K and with r²SCAN's harmonic modes. HSE06's were 2.5% off (0.05 eV for each F; a root mean square), within our bar of 0.2 eV, r²SCAN's and DD-PBE0's 3%, and HISS's 6%. HSE06's gap of amorphous InGaZnO₄ is 21% under measured ones, and DD-PBE0's and HISS's are 8 to 9% over.", "cell": {"atoms": "In24 Ga24 Zn24 O96", "side_Å": 12.96, "film's_density_g/cm³": 5.75}, "site": "cell 8, site 107, an O that was chosen at random, apart from its cell's others", "cell's_gap_eV": {"r²SCAN": 1.33, "HSE06": 2.42, "DD-PBE0": 3.39, "HISS": 3.34, "HSE06, relaxed": 2.45}, "calculated_static_permittivity_in_the_correction": 12.3, "charges": [{"charge": "−1", "starting_structures": "54", "it_is": "a fluoride ion", "its_anions": [{"atom": "F", "its_metals_(and_how_many_O_each_has)": "Ga at 2.06 Å (4 O), In at 2.21 Å (5 O)", "Bader_charge_e": -0.81}], "from_the_chosen_site_Å": 4.88, "film's_change": {"furthest_move": "O by 1.18 Å", "move_over_0.5_Å": "3 O", "bonds_broken": "2 In–O", "bonds_made": "2 In–O and 1 Zn–O"}, "atoms_within_3.5_Å_xyz": "F 0.00 0.00 0.00; Ga 0.00 -0.25 -2.04; In 1.38 -0.50 1.66; O -1.05 1.24 -2.18; O 2.18 1.30 1.07; O -0.19 -2.07 -1.86; O 1.83 0.27 -2.13; O 2.16 -1.92 0.17; Ga 0.81 -2.93 -0.59; O -2.32 1.55 1.41; In 2.32 1.95 -0.89; O 0.05 -1.75 2.66; O -2.61 -1.63 0.85; In -2.05 2.37 -0.72; In -0.30 2.45 2.09; O -0.49 3.36 0.24", "its_own_atoms'_wavenumbers_cm⁻¹": [337, 231, 184], "formation_energy_eV": {"r²SCAN": -3.14, "HSE06": -2.98, "DD-PBE0": -3.4, "HISS": -3.39, "HSE06, relaxed": -3.03}, "of_which_the_images'_correction_in_r²SCAN_eV": 0.09, "to_add_for_a_free_energy_eV": {"against": "1 bar of F₂", "100 °C": 0.31}}], "notes": ["At charge −1, the film doesn't go back once the defect is undone, but in r²SCAN stays 0.24 eV over where it began."], "note_on_the_runs": "A run of rough relaxations has up to four, with the time of all and the steps of the longest.", "run_times": ["rough r²SCAN relaxations of a search, in our DFT code, 16 runs (168 to 169 atoms): 137 to 1,257 s each on 4 vCPUs (AMD EPYC, Intel Xeon).", "relaxations with a learned potential, and not DFT (169 atoms): 7 s on one shared H100.", "r²SCAN relaxation and single point, in our DFT code, 3 runs (168 to 169 atoms): 219 to 659 s each on 8 vCPUs (AMD EPYC, Intel Xeon).", "single points in HSE06, DD-PBE0, HISS, with the search for lower states, in our DFT code (169 atoms): 70 s on one H100.", "HSE06 relaxation and single point, in our DFT code (169 atoms): 26 s on one H100.", "r²SCAN force constants by finite differences, in our DFT code, 2 runs (168 to 169 atoms): 322 to 471 s each on 8 vCPUs (Intel Xeon).", "the molecule F₂ in each method, with its modes, in our DFT code (2 atoms): 166 s on 8 vCPUs (AMD EPYC).", "rough r²SCAN relaxations of a search, in our DFT code (168 atoms): 49 s on 8 vCPUs (AMD EPYC).", "single points in HSE06, DD-PBE0, HISS, with the search for lower states, in our DFT code (168 atoms): 39 s on one H200.", "HSE06 relaxation and single point, in our DFT code (168 atoms): 20 s on one H200.", "single points in r²SCAN, HSE06, DD-PBE0, HISS, with the search for lower states, in our DFT code (168 atoms): 117 s on one H200.", "single points in HSE06, with the search for lower states, in our DFT code (168 atoms): 37 s on one H200."]}